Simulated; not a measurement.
{"formula": "BaCaAu2Al2", "space_group": "P-3m1", "property": "plasma frequency and Fermi velocity", "method": {"name": "r²SCAN", "program": "The DFT code and BoltzTraP2 26.3.1", "known_error": "In our tests on 28 metals, its plasma frequencies missed the measured ones by 13% in the median and were mostly too high, most of all in the magnets Fe and FeSn, at 1.7 and 2.6 times the measured."}, "notes": ["BoltzTraP2 interpolated the bands from 429 irreducible k-points. The sums over the Fermi surface are at 300 K, without spin–orbit coupling. The plasma frequency is Drude's, unscreened. All electrons are taken to have one mean free path λ, which isn't calculated. Correlations that make electrons heavier are left out."], "structure": {"cell": {"a": 4.593, "c": 8.298}, "sites": [["Ba", "1a", 0, 0, 0], ["Ca", "1b", 0, 0, 0.5], ["Au", "2d", "1/3", "2/3", 0.3035], ["Al", "2d", "1/3", "2/3", 0.6959]], "relaxed_in": "r²SCAN", "starting_structure": "a calculated one from the Alexandria database"}, "values": {"plasma_frequency_eV": 4.38, "rms_fermi_velocity_1e5_m_per_s": 5.24, "resistivity_times_mean_free_path_1e-16_ohm_m2": 15.4, "lowest_plasma_frequency_eV": 1.45, "highest_plasma_frequency_eV": 5.27, "resistivity_times_mean_free_path_along_best_axis_1e-16_ohm_m2": 10.8, "resistivity_times_mean_free_path_along_worst_axis_1e-16_ohm_m2": 116}, "ground_state": {"method": "r²SCAN", "program": "dft", "energy_above_hull_meV_per_atom": 87, "magnetic_order": "none"}, "notes_on_the_results": {"notes": ["The plasma frequency is 5.27 eV in the ab plane and 1.45 along c, with a root mean square of 4.38. On their own k-mesh, these sums have 0.68 states per eV and atom at the Fermi level.", "The resistivity times λ is 10.8 × 10⁻¹⁶ Ω m² in the ab plane and 116 along c, with a harmonic mean of 15.4."]}, "run_times": {"this_property": ["r²SCAN single point with band energies, 2 runs (6 atoms, 375 k-points): 14 s (bands at 69 k-points) and 15 s (bands at 168 k-points) on 4 vCPUs (AMD EPYC).", "r²SCAN single point with band energies, 3 runs (6 atoms, 375 k-points): from 8 s (bands at 320 k-points) to 9 s (bands at 429 k-points) on 16 vCPUs (AMD EPYC), summing to 25 s.", "BoltzTraP2, band interpolation and Boltzmann transport, 3 runs (6 atoms, 5 bands): from 7 s (69 irreducible k-points) to 9 s (429 irreducible k-points) on 4 vCPUs (Intel Xeon), summing to 23 s.", "Together these used 10 vCPU-minutes."]}}